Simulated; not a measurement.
{"formula": "SrPd2Al3", "space_group": "Cmcm", "property": "relaxed structure and formation energy", "method": {"name": "r²SCAN", "program": "dft", "known_error": "On alloys and other crystals with few anions or none in our tests, it missed measured formation enthalpies by 0.05 eV per atom and volumes by 1.5% on average. Its competing phases and elements may have used any of our builds. Put on one zero, their energies agreed within 0.13 meV per atom in nine of ten, but about one magnetic run in fifty ended in another state."}, "notes": ["A learned potential took the relaxation's first steps, and DFT finished it. No distortion of lower symmetry was looked for, except any that an order of spins or orbitals brings, so the crystal may be unstable against one.", "The hull is built from a list of measured and predicted phases of these elements, in the same method. Most of those were relaxed by a learned potential and then loosely by DFT, which in a few left the potential's cell as it was.", "In our tests the cohesive energies of 22 transition metals missed by 0.4 eV per atom on average, and a compound carries its elements' errors in proportion.", "The states at the Fermi level are averaged over about 0.1 eV.", "A label such as Al1 counts that element's sites, in the structure's order.", "The formation energy is relative to fcc Sr (ferromagnetic in r²SCAN, unlike the real metal; the moments lower that metal by about 8 meV per Sr atom), fcc Pd (ferromagnetic in r²SCAN, unlike the real metal; the moments lower that metal by about 10 meV per Pd atom) and fcc Al."], "values": {"formation_energy_eV_per_atom": -0.745, "energy_above_hull_meV_per_atom": 6, "cohesive_energy_eV_per_atom": 4.21, "band_gap_eV": 0.0, "states_at_fermi_level_per_eV_per_atom": 0.41, "unenhanced_sommerfeld_coefficient_mJ_per_K2_per_mol_of_atoms": 0.97, "density_g_per_cm3": 5.43, "volume_Å3_per_atom": 19.44, "magnetic_order": "none", "dimensions_of_bonding": 3, "is_polar": false, "nearest_neighbours_Å": {"Pd–Al": 2.52, "Sr–Al": 3.31}, "neighbours": {"Sr": "11 Al at 3.31 to 3.69 Å, 4 Pd at 3.63 Å and 2 Sr at 3.73 Å", "Pd": "6 Al (2 at 2.52, 2 at 2.58 and 2 at 2.63 Å), 2 Pd at 2.75 Å and 2 Sr at 3.63 Å", "Al1": "4 Pd at 2.58 Å, 4 Al (2 at 2.67 and 2 at 2.94 Å) and 3 Sr (1 at 3.31 and 2 at 3.56 Å)", "Al2": "4 Pd (2 at 2.52 and 2 at 2.63 Å), 3 Al (1 at 2.67 and 2 at 3.01 Å) and 4 Sr (1 at 3.35, 2 at 3.46 and 1 at 3.69 Å)"}, "lowest_mixture_of_other_formulas": [{"formula": "SrPdAl2", "space_group": "Cmcm", "share_of_atoms": 0.667, "formation_energy_eV_per_atom": -0.665, "structure_is_by_analogy": true}, {"formula": "PdAl", "space_group": "P2_13", "share_of_atoms": 0.333, "formation_energy_eV_per_atom": -0.926, "structure_is_from": "the Materials Project"}], "energy_above_that_mixture_meV_per_atom": 6}, "structure": {"cell": {"a": 10.482, "b": 8.102, "c": 5.494}, "sites": [["Sr", "4c", 0, 0.156, 0.25], ["Pd", "8e", 0.2975, 0, 0], ["Al", "4c", 0, 0.5647, 0.25], ["Al", "8g", 0.1946, 0.7766, 0.25]], "relaxed_in": "r²SCAN", "before_relaxation": {"source": "a calculated one from the Alexandria database", "space_group": "Cmcm", "cell": {"a": 10.496, "b": 8.162, "c": 5.536}, "sites": [["Sr", "4c", 0, 0.1563, 0.25], ["Pd", "8e", 0.296, 0, 0], ["Al", "4c", 0, 0.563, 0.25], ["Al", "8g", 0.192, 0.7772, 0.25]]}}, "notes_on_the_results": {"notes": ["Another structure of this formula, one built by analogy with a form of CaPd₂Al₃, in space group P6/mmm, lies 4 meV per atom below the crystal, which counts as a tie, and its volume is about 4% smaller.", "No lower state came from starting with parallel or opposed spins."]}, "run_times": {"relaxation_and_ground_state": ["The learned potential PET-MAD, first guess at the structure, which DFT may not use (12 atoms): 11 s on 4 vCPUs (AMD EPYC).", "r²SCAN single point, 9 runs (12 atoms): from 11 s (160 k-points, light settings) to 34 s (160 k-points, spin-polarised, light settings) on 4 vCPUs (AMD EPYC), summing to 3.2 min.", "r²SCAN single point, 3 runs (spin-polarised, light settings): from 10 s (12 atoms, 160 k-points) to 22 s (24 atoms, 96 k-points) on 16 vCPUs (AMD EPYC), summing to 45 s.", "r²SCAN relaxation, 2 runs (12 atoms): 10 s (180 k-points, 5 steps) and 14 s (360 k-points, 3 steps) on 16 vCPUs (AMD EPYC).", "r²SCAN single point with band energies (12 atoms, 192 k-points, bands at 166 k-points): 15 s on 16 vCPUs (AMD EPYC).", "Together these used 36 vCPU-minutes."]}}